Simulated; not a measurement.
{"formula": "SrMnRuAs2", "space_group": "I-4m2", "property": "magnetic ground state among collinear orders", "method": {"name": "r²SCAN", "program": "dft", "known_error": "On metals of V to Ni other than oxides and halides in our tests, it told rightly whether a magnet has a net moment or is an antiferromagnet in 82 of 96, made strong magnets' net moments 14% too large on average, and gave moments to 13 of 22 that have no magnetic order. Its competing phases and elements may have used any of our builds. Put on one zero, their energies agreed within 0.13 meV per atom in nine of ten, but about one magnetic run in fifty ended in another state."}, "notes": ["The moments are spins alone, and a site's is that within a sphere whose radius is about 0.4 of its atom's shortest bond.", "Plain r²SCAN's moments in the antiferromagnetic metals that we tested were about right where the measured ones are large, but 1 to 2 μB too high where those are about 2 μB or less. Plain r²SCAN also gives moments, small or large, to many metals that have no magnetic order."], "caution": "Some of these results are doubtful; see the notes after them.", "values": {"magnetic_order": "antiferromagnetic", "kind_of_order_is_decided_in_this_method": true, "net_moment_μB_per_formula_unit": 0.0, "site_moments_μB": {"Mn": [3.44, -3.44], "As": [0.06, -0.06, 0.0]}, "list_of_orders": [{"order": "the ground state's order (spins opposed in half of the Mn–Mn pairs at 3.96 Å, all at 5.60 Å and half at 6.97 Å)", "energy_meV_per_magnetic_atom": -6.1}, {"order": "spins opposed in 1/4 of the Mn–Mn pairs at 3.96 Å, half at 5.60 Å and 1/4 at 6.97 Å", "energy_meV_per_magnetic_atom": -0.6}, {"order": "parallel spins", "energy_meV_per_magnetic_atom": 0}, {"order": "spins opposed in none of the Mn–Mn pairs at 3.96 Å, none at 5.60 Å and all at 6.97 Å", "energy_meV_per_magnetic_atom": 10.0}, {"order": "spins opposed in all of the Mn–Mn pairs at 3.96 Å, none at 5.60 Å and half at 6.97 Å", "energy_meV_per_magnetic_atom": 119}]}, "structure": {"cell": {"a": 4.011, "c": 12.456}, "sites": [["Sr", "2a", 0, 0, 0], ["Mn", "2c", 0, 0.5, 0.25], ["Ru", "2d", 0, 0.5, 0.75], ["As", "4e", 0, 0, 0.3653]], "relaxed_in": "r²SCAN", "starting_structure": "a calculated one from the Open Quantum Materials Database"}, "ground_state": {"method": "r²SCAN", "program": "dft", "energy_above_hull_meV_per_atom": 104}, "notes_on_the_results": {"notes": ["By their coarse meshes of k-points, the list's energies can be several meV off.", "Spins are opposed in half of the Mn–Mn pairs at 4.01 Å and in all at 5.67 Å. The spins form alternating (101) layers, 3.8 Å apart.", "This is the lowest state found from seven collinear starts. The list's distances and energies, per Mn, are from rougher runs with fewer k-points, on the structure relaxed from parallel spins. With the two compared states relaxed and with the full k-points, this state lies 28 meV per Mn below parallel spins. The list leaves out further states, from +34 up.", "In its magnetic order, a distortion strains the crystal by up to 0.4% and shifts atoms by up to 0.02 Å, which is averaged out in the structure that is given."]}}